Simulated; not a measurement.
{"formula": "PaNp2S6", "space_group": "Immm", "property": "electric field gradients and quadrupole couplings", "method": {"name": "r²SCAN", "program": "dft", "known_error": "In our tests on 74 crystals, none a known magnet or with a U, 83 quadrupole couplings lay typically 10% from the measured ones, but small ones can be far off, and in four salts with nearly degenerate d orbitals Fe's Mössbauer splittings were mostly 1.6 to 3 times too large."}, "notes": ["The gradients are for atoms at rest. Vzz is the tensor's principal value of largest size. A coupling is the size of eQVzz/h, for the isotope's tabulated quadrupole moment Q (Stone, IAEA, INDC(NDS)-0833, 2021). A site's number counts its element's sites in the structure's order.", "Spin–orbit coupling is left out, which can move the gradients at and beside Pa and Np. In our tests it moved some heavy elements' by next to nothing, and Bi's in Bi₂Se₃ by over half.", "The remaining notes are on the crystal's structure and ground state.", "Few compounds of Pa have been made, so a missing competing phase is likelier than usual.", "A partly filled 5f shell has several states in r²SCAN, and a calculation can end in one that is up to 0.1 eV per atom above the lowest, with another gap and another ranking of the magnetic orders.", "The ground state's moments on neptunium are the spins alone, without the orbital moments that spin–orbit coupling brings. The real moments on neptunium, and their order, may be quite different, or they may vanish.", "r²SCAN puts the filled 5f levels of protactinium and neptunium too high and the empty ones too low, which can close a gap, and then makes its magnetic order unreliable.", "r²SCAN can give a metal moments that are too large, or that the real one lacks, and can choose the wrong order."], "caution": "Some of these results are doubtful; see the notes after them.", "structure": {"cell": {"a": 4.68, "b": 6.527, "c": 13.629}, "sites": [["Pa", "2a", 0, 0, 0], ["Np", "4i", 0, 0, 0.3325], ["S", "4h", 0, 0.2608, 0.5], ["S", "8l", 0, 0.2496, 0.1627]], "relaxed_in": "r²SCAN", "starting_structure": "a calculated one from the Alexandria database"}, "values": {"sites": {"Pa": {"Vzz_1e21_V_per_m2": null}, "Np": {"Vzz_1e21_V_per_m2": null}, "S1": {"Vzz_1e21_V_per_m2": -1.3, "asymmetry": 0.75, "Vzz_axis": "at 83° to its shortest bond (to Pa)", "isotope": "33S", "quadrupole_coupling_size_MHz": 2.19, "highest_NQR_line_MHz": 1.19}, "S2": {"Vzz_1e21_V_per_m2": 1.18, "asymmetry": 0.87, "isotope": "33S", "quadrupole_coupling_size_MHz": 1.98, "highest_NQR_line_MHz": 1.11}}}, "ground_state": {"method": "r²SCAN", "program": "dft", "energy_above_hull_meV_per_atom": 0, "magnetic_order": "ferromagnetic", "kind_of_order_is_decided_in_this_method": false}, "notes_on_the_results": {"notes": ["In 10²¹ V/m², Vzz comes out as −9.26 (asymmetry 0.59) at Pa and +5.52 (asymmetry 0.29) at Np. That isn't given as a value, since the f shell may be partly filled, and this calculation can't be relied on for which of its orbitals are filled.", "By Löwdin's projections, S1's p orbital along the axis of Vzz holds 1.53 electrons, and the two across it 1.49 each on average; S2's p orbital along the axis of Vzz holds 1.49 electrons, and the two across it 1.52 each on average. These counts move charge from anions to cations, so they compare only between sites with like neighbours, and to about 0.03 electron. In our tests an imbalance of under 0.2 electron followed the gradient poorly.", "The gradients are those of the magnetic state, whose order, uneven filling of the orbitals or slight distortion can give a site a gradient or an asymmetry that the structure's symmetry forbids. Where it makes a site's atoms differ, the largest is given. Vzz runs from +0.96 to +1.18 at S2. An NQR line leaves out the hyperfine field of that order, which would split it.", "Where the asymmetry is near 1, Vzz's sign and axis say little.", "The remaining notes are on the crystal's structure and ground state.", "The magnetic order is undecided, since an order that lay near or below parallel spins in rougher runs has no final run on this structure.", "A distortion to a lower symmetry strains the crystal by up to 1.4% and shifts atoms by up to 0.02 Å, which is averaged out in the structure that is given."]}, "run_times": {"this_property": ["r²SCAN single point with electric field gradients, 2 runs (18 atoms, spin-polarised): 8.1 min (288 k-points) and 11 min (540 k-points) on 16 vCPUs (Intel Xeon).", "r²SCAN single point (18 atoms, 288 k-points, spin-polarised): 6.0 min on 16 vCPUs (Intel Xeon).", "Together these used 6.7 vCPU-hours."]}}